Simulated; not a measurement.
{"formula": "RbNp2Cl6", "space_group": "P-1", "property": "refractive index and optical absorption", "method": {"name": "r²SCAN+rVV10 by independent particles, moved to HSE06's gap, without excitons, local fields, phonons or spin–orbit coupling", "program": "dft", "known_error": "We have no test on magnets, and in our tests on 54 other crystals with direct gaps over 1.2 eV, it missed the refractive index measured below the gap by 3% on average."}, "notes": ["In a magnet one shift for all transitions is crude, and those within an ion's own shell, which colour many such crystals, are missing. With Np, spin–orbit coupling could lower the edge by anything from almost nothing to about 1.2 eV, and no value from this spectrum is corrected for that. If p, d or f levels of Np form a band edge, spin–orbit coupling mixes them, which can brighten a weak or forbidden transition, though not one that parity forbids, and can shrink the spread between polarisations. r²SCAN+rVV10 misplaces the f levels of Np, so the transitions from or to them are unreliable.", "Spin–orbit coupling, which is left out, splits a partly filled f shell, and may change the gap and this spectrum markedly.", "The onsets share the error of HSE06's gap. We have no test on such magnets, and in our tests on four magnetic dioxides of actinides HSE06 missed the measured gap by 0.3 eV on average.", "The remaining notes are on the crystal's structure and ground state.", "A partly filled 5f shell has several states in r²SCAN, and a calculation can end in one that is up to 0.1 eV per atom above the lowest, with another gap and another ranking of the magnetic orders. An order of the 5f electrons can distort a crystal far more here than it really does: in our tests it strained a cubic one by 3.5%.", "The ground state's moments on neptunium are the spins alone, without the orbital moments that spin–orbit coupling brings. The real moments on neptunium, and their order, may be quite different, or they may vanish.", "r²SCAN puts the filled 5f levels of neptunium too high and the empty ones too low, so the real gap may be much wider than r²SCAN's, as it was by 1.5 to 2 eV in our tests of three dioxides.", "r²SCAN+rVV10 can choose the wrong magnetic order, or give one to a crystal that really has none."], "caution": "The crystal's structure or ground state is in some doubt; see the notes after the results.", "values": {"refractive_index_at_long_wavelengths": 1.85, "electronic_permittivity": 3.41, "refractive_index_at_589_nm": 1.94, "refractive_index_at_589_nm_by_polarisation": {"at 13° from b": 1.81, "at 35° from a": 1.89, "at 10° from c": 2.12}, "birefringence_at_long_wavelengths": 0.188, "birefringence_at_589_nm": 0.317, "abbe_number": null, "onset_of_direct_absorption_at_1_per_μm_eV": 2.35, "onset_above_band_gap_eV": 0.11, "onset_of_direct_absorption_at_10_per_μm_eV": 3.26, "direct_absorption_at_589_nm_per_μm": 0, "efficiency_of_an_ideal_solar_cell_0.5_μm_thick_by_direct_absorption_percent": 11.5}, "structure": {"cell": {"a": 5.5, "b": 7.326, "c": 7.371, "alpha": 86.43, "beta": 69.6, "gamma": 83.16}, "sites": [["Rb", "1a", 0, 0, 0], ["Np", "2i", 0.4032, 0.5076, 0.3118], ["Cl", "2i", 0.1044, 0.3598, 0.6871], ["Cl", "2i", 0.2805, 0.7881, 0.5854], ["Cl", "2i", 0.4488, 0.2582, 0.0195]], "relaxed_in": "r²SCAN+rVV10", "starting_structure": "a calculated one from the Alexandria database"}, "ground_state": {"method": "r²SCAN+rVV10", "program": "dft", "energy_above_hull_meV_per_atom": 90, "magnetic_order": "antiferromagnetic"}, "notes_on_the_results": {"notes": ["Every transition is moved up by 1.03 eV, which makes the least direct gap 2.33 eV, as in HSE06. The band gap in HSE06 is 2.24 eV, and without phonons nothing is absorbed between the two.", "The transition across r²SCAN+rVV10's least direct gap is forbidden or nearly so: its Kane energy 2|p|²/m is under 0.01 eV. No transition at that point up to 3.0 eV higher has a mean Kane energy of 1 eV.", "Some polarisation reaches 1 per μm at 2.34 eV, and at 3.07 eV all of them do, a spread of 0.73 eV. The first polarisation lies at 16° from c and the last at 21° from b, 86° apart. In between, the strongest absorption falls back to 0.24 per μm, at 2.71 eV.", "Up to 9 eV, the mean ε₂, smoothed by 0.1 eV, has peaks of 0.58 at 2.5 eV, 0.89 at 3.3 eV and 1.2 at 4.9 eV.", "The mean index doesn't rise from 656 nm to 486, where it is 1.91 and 1.80, so it has no Abbe number.", "Sunlight (AM1.5G) offers 9.9 mA/cm² above the band gap of 2.24 eV, of which a film 500 nm thick on a mirror, with no reflection at its front, absorbs 6.4 by direct transitions. With only the radiative loss of a perfect absorber with that gap, a film's efficiency would be 11.5%.", "The remaining notes are on the crystal's structure and ground state.", "The crystal's relaxation began in space group P-31m with 9 atoms in the primitive cell, and didn't keep that symmetry.", "Against the structure on which the magnetic orders were first compared, the lowest one's relaxation strains the crystal by up to 26.4% and shifts atoms by up to 1.21 Å."]}, "run_times": {"this_property": ["HSE06 single point with band energies, 2 runs (18 atoms, 18 k-points, bands at 7 k-points, spin-polarised): 9.1 to 23 min each on 32 vCPUs.", "PBEsol+U single point, 2 runs (18 atoms, 8 k-points, spin-polarised): 15 s to 2.7 min each on 4 vCPUs (AMD EPYC).", "PBEsol+U search for the lowest filling of the orbitals (18 atoms, 8 k-points, spin-polarised, light settings): 4.1 min on 4 vCPUs (AMD EPYC).", "r²SCAN+rVV10 single point with independent-particle optics, 2 runs (18 atoms, 75 k-points, spin-polarised): 7.0 min (1 k-point for the optics, 77 empty bands) and 30 min (145 empty bands, k·p interpolation between the k-points) on 16 vCPUs (AMD EPYC).", "Together these used 27 vCPU-hours."]}}